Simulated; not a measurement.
{"formula": "ScAlF6", "space_group": "Fm-3m", "property": "lattice thermal conductivity", "of": {"temperature_K": 300}, "method": {"name": "harmonic phonons by finite displacements in r²SCAN", "program": "Our DFT code for the forces and phonopy 4.13 for the interpolation, with our own scripts for the force constants and sums", "known_error": "In our tests of r²SCAN, 11 of 136 crystals with a measured structure had an imaginary mode, and in 7 crystals whose lowest mode was at 20i to 73i cm⁻¹, VASP's lay within 9 cm⁻¹ of it."}, "notes": ["The remaining notes are on the crystal's structure and ground state.", "The gap of a halide in r²SCAN is typically 25 to 35% too narrow, by our tests."], "caution": "Some of these results are doubtful; see the notes after them.", "structure": {"cell": {"a": 7.626}, "sites": [["Sc", "4a", 0, 0, 0], ["Al", "4b", 0.5, 0.5, 0.5], ["F", "24e", 0.2636, 0, 0]], "relaxed_in": "r²SCAN", "starting_structure": "a calculated one, made by putting other elements into a structure from the Materials Project or the Crystallography Open Database and relaxing it with the learned potential PET-OMat"}, "values": {"conductivity_W_per_m_K": null}, "ground_state": {"method": "r²SCAN", "program": "our DFT code", "energy_above_hull_meV_per_atom": 0, "magnetic_order": "none"}, "notes_on_the_results": {"notes": ["No conductivity was calculated, since the Boltzmann equation needs every phonon to be real.", "There are imaginary modes at 3 of the 8 wavevectors that were calculated. The lowest calculated mode is 36i cm⁻¹ at Γ. It has 100% of its kinetic energy on F. F moves furthest. So the crystal would distort at 0 K, unless zero-point motion prevents it. Heat can make such a structure stable, which harmonic phonons can't show."]}, "run_times": {"this_property": ["Our DFT code, r²SCAN single point, 5 runs (8 atoms, 256 k-points): 7 to 25 s each on 4 vCPUs (AMD EPYC), summing to 1.7 min.", "Our DFT code, r²SCAN single point, 27 runs: from 12 s (16 atoms, 128 k-points) to 31 s (32 atoms, 64 k-points) on 16 vCPUs (AMD EPYC), summing to 9.8 min.", "Our DFT code, r²SCAN DFPT permittivity and Born charges with their ground state (8 atoms, 5×5×5 k-mesh, further k-points of its own for the field's response): 14 s on 4 vCPUs (AMD EPYC).", "phonopy, phonon spectrum and thermal properties from given force constants (8 atoms): 3 s on 4 vCPUs (AMD EPYC).", "phonopy, phonon density of states from given force constants (8 atoms): 3 s on 4 vCPUs (Intel Xeon).", "Together these used 2.7 vCPU-hours."]}}